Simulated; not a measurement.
{"formula": "AgGeF6", "space_group": "P-1", "property": "lattice thermal conductivity", "of": {"temperature_K": 300}, "method": {"name": "the phonons' Boltzmann equation with three-phonon, four-phonon and isotope scattering but none by spins, and wave-like tunnelling between branches, on forces from r²SCAN", "program": "The DFT code, phono3py 4.13 and FourPhonon 1.3, with our own scripts for the force constants", "known_error": "In our test of r²SCAN near 300 K on 44 crystals that are bonded in three dimensions, it lay typically 13% above single crystals' measured values and 50% above polycrystals', and one in ten was off by a factor of 2. None of those was a metal or a magnet, or held hydrogen."}, "notes": ["The crystal is taken as perfectly ordered, and any mixing of its elements on one kind of site, as in a solid solution, would usually lower the conductivity, and greatly if their masses differ widely.", "The conductivity is a mean over directions, for the perfect lattice as it is at 0 K, whether or not that survives to this temperature.", "The force constants were fitted to the forces in 86 randomly displaced supercells, with Born charges found by perturbation theory with PBEsol+U, on the crystal as relaxed in that, with a U of 5 eV on Ag.", "The forces are those of the antiferromagnetic state that was calculated, at 0 K. Heat that the spins carry is left out, and so is their scattering of phonons. That scattering would lower the lattice's part, above all where the spins are disordered. In our test at 300 K, MnF₂, MnO and MnTe, and NiO and Fe₂O₃ with a U, came out at 0.7 to 1.4 times their measured conductivities, but Cr₂O₃ at 3.4 times.", "The strongest bonds set the cubic forces' share, which says little of a loosely held atom.", "The carriers' medians are weighted by the heat that each mode carries, and that of the free path needn't be the product of the other two. These medians follow whichever modes still carry the heat, so more scattering can raise them.", "The carriers' speed along a direction is only its part that way, and the figures that name no direction are of the mean.", "Branches are counted from the lowest at each wavevector.", "The phonons' mesh has 1,331 wavevectors, and a listed mode's share of the heat is that of all its equivalent wavevectors together. The modes nearest Γ also stand for the longer waves that the mesh misses, so their shares, and those of the lowest frequencies, depend on the mesh. The four-phonon rates are sampled at random, so the lifetime and share of a mode that is scattered mostly that way can be far off.", "Tunnelling between branches is in the conductivity, and is left out of the shares of the heat and of the medians.", "An element's sites are numbered in the order in which the structure lists them.", "The heat capacity and the diffusivity too are the vibrations' alone.", "Wavevectors q are in the reciprocal axes of the conventional cell.", "The remaining notes are on the crystal's structure and ground state.", "r²SCAN can choose the wrong magnetic order, or give one to a crystal that really has none."], "caution": "Some of these results are doubtful; see the notes after them.", "values": {"conductivity_W_per_m_K": 3.2, "conductivity_by_axis_W_per_m_K": {"a": 3.3, "b": 2.7, "c": 4.1}, "principal_conductivities_W_per_m_K": [2.0, 3.2, 4.2], "isotopically_pure_conductivity_W_per_m_K": 3.2, "conductivity_in_100_nm_grains_W_per_m_K": 2.6, "conductivity_by_axis_within_one_100_nm_grain_W_per_m_K": {"a": 2.8, "b": 2.2, "c": 3.4}, "frequency_below_which_heat_is_carried_in_100_nm_grains_cm-1": {"50%": 53, "90%": 271}, "percent_of_heat_by_the_lowest_three_branches_in_100_nm_grains": 74, "lattice_thermal_diffusivity_mm2_per_s": 1.2, "isochoric_heat_capacity_MJ_per_m3_K": 2.62, "heat_carriers": {"median_free_path_nm": 12, "median_speed_km_per_s": 2.4, "median_lifetime_ps": 4.9, "percent_of_heat_capacity_that_carries_half_the_heat": 1.8}, "heat_carriers_along_the_best_direction": {"median_speed_km_per_s": 1.9, "median_lifetime_ps": 4.7, "percent_of_heat_capacity_that_carries_half_the_heat": 1.1}, "heat_carriers_along_the_worst_direction": {"median_speed_km_per_s": 1.9, "median_lifetime_ps": 5.7, "percent_of_heat_capacity_that_carries_half_the_heat": 0.55}, "frequency_below_which_heat_is_carried_cm-1": {"50%": 46, "90%": 211}, "percent_of_heat_by_frequency_cm-1": {"0 to 50": 55, "50 to 100": 26, "100 to 150": 5, "150 to 200": 4, "200 to 250": 2, "250 to 300": 2, "300 to 350": 1, "350 to 400": 1, "over 400": 5}, "percent_of_heat_by_branch": {"1": 33, "2": 29, "3": 17, "4": 2, "5": 2, "6": 1, "7 to 24": 16}, "modes_that_carry_the_most_heat": [{"branch": 3, "at": "q = (0, 0, 1/11)", "equivalent_wavevectors": 2, "frequency_cm-1": 25, "speed_km_per_s": 4.0, "lifetime_ps": 31, "percent_of_heat": 1.8}, {"branch": 2, "at": "q = (1/11, 1/11, 0)", "equivalent_wavevectors": 2, "frequency_cm-1": 21, "speed_km_per_s": 4.0, "lifetime_ps": 25, "percent_of_heat": 1.6}, {"branch": 1, "at": "q = (0, 1/11, 1/11)", "equivalent_wavevectors": 2, "frequency_cm-1": 17, "speed_km_per_s": 3.6, "lifetime_ps": 30, "percent_of_heat": 1.5}, {"branch": 1, "at": "q = (1/11, 0, 0)", "equivalent_wavevectors": 2, "frequency_cm-1": 17, "speed_km_per_s": 3.4, "lifetime_ps": 30, "percent_of_heat": 1.4}, {"branch": 2, "at": "q = (0, 1/11, 0)", "equivalent_wavevectors": 2, "frequency_cm-1": 11, "speed_km_per_s": 2.6, "lifetime_ps": 57, "percent_of_heat": 1.4}, {"branch": 3, "at": "q = (0, 1/11, 1/11)", "equivalent_wavevectors": 2, "frequency_cm-1": 24, "speed_km_per_s": 4.3, "lifetime_ps": 17, "percent_of_heat": 1.2}, {"branch": 1, "at": "q = (1/11, 1/11, 0)", "equivalent_wavevectors": 2, "frequency_cm-1": 11, "speed_km_per_s": 3.5, "lifetime_ps": 24, "percent_of_heat": 1.1}, {"branch": 3, "at": "q = (1/11, 1/11, 0)", "equivalent_wavevectors": 2, "frequency_cm-1": 25, "speed_km_per_s": 4.2, "lifetime_ps": 16, "percent_of_heat": 1.1}], "heat_capacity_weighted_anharmonic_linewidth_percent_of_frequency": 3.7, "cubic_forces_at_classical_thermal_displacements_percent_of_harmonic": 18, "four_phonon_percent_of_heat_carrying_phonons_scattering": 21, "tunnelling_percent_of_conductivity": 9}, "structure": {"cell": {"a": 4.942, "b": 5.149, "c": 5.339, "alpha": 65.15, "beta": 89.24, "gamma": 60.14}, "sites": [["Ag", "1a", 0, 0, 0], ["Ge", "1f", 0.5, 0, 0.5], ["F", "2i", 0.1286, 0.1491, 0.2681], ["F", "2i", 0.2654, 0.1597, 0.7273], ["F", "2i", 0.4513, 0.398, 0.2927]], "relaxed_in": "r²SCAN", "starting_structure": "a calculated one, made by putting other elements into a structure from the Materials Project or the Crystallography Open Database and relaxing it with the learned potential PET-OMat"}, "ground_state": {"method": "r²SCAN", "program": "dft", "energy_above_hull_meV_per_atom": 0, "magnetic_order": "antiferromagnetic"}, "notes_on_the_results": {"notes": ["Those differ slightly, which adds to the error of any difference between the runs, and can by itself fail a check.", "The direction of the lowest principal value lies 6° from the normal to a and c.", "The conductivity would be 27% higher without four-phonon scattering, and unchanged in the relaxation-time approximation.", "Our own correction for the longest sound waves, which phono3py's mesh samples poorly, gives 9% of the conductivity.", "The grains' walls are taken to scatter every phonon. The conductivity in grains includes 0.28 W/(m K) of tunnelling, which was calculated again with the walls' scattering added to the modes' widths. The values by axis within one grain include tunnelling.", "Tunnelling isn't calculated again for the mean values without four-phonon scattering and with one isotope of each element, but is held at 0.28 W/(m K).", "By the fitted force constants, the lowest optical mode at Γ is 98 cm⁻¹, with 100% of its kinetic energy on F (52% on F1 and 31% on F3); and the lowest mode of the waves that double the cell, at q = (0, 1/2, 0), is 35 cm⁻¹, moving the atoms mostly along a, with 40% of its kinetic energy on Ag, 35% on F (13% on F1 and 12% on F2) and 25% on Ge. Under 40 cm⁻¹ the fit can be off by tens of cm⁻¹, and can hide a weak instability. A mode can be low because its atoms are heavy, so these shares needn't show which atom is held most loosely.", "A separate calculation of its harmonic spectrum, by frozen waves, found no imaginary mode at its own wavevectors.", "The remaining notes are on the crystal's structure and ground state.", "Without a U, the gap in r²SCAN of a compound with moments on an open d shell can be several times too narrow."]}, "run_times": {"this_property": ["Drawing of randomly displaced supercells: 2 s on 4 vCPUs (AMD EPYC).", "r²SCAN single point, 89 runs (spin-polarised): from 10 s (48 atoms, 2×2×2 k-mesh) to 3.2 min (80 atoms, 24 k-points) on 16 vCPUs, summing to 40 min.", "r²SCAN single point (80 atoms, 6 k-points, spin-polarised): 2.1 min on 16 vCPUs (AMD EPYC).", "PBEsol+U single point, 4 runs (16 atoms, spin-polarised): from 9 s (32 k-points, light settings) to 15 s (60 k-points) on 4 vCPUs (AMD EPYC), summing to 50 s.", "PBEsol+U search for the lowest filling of the orbitals, 2 runs (16 atoms, spin-polarised, light settings): 5 s (12 k-points) and 7 s (18 k-points) on 4 vCPUs (AMD EPYC).", "PBEsol+U relaxation, 2 runs (16 atoms, spin-polarised): 18 s (196 k-points, 2 steps) and 20 s (60 k-points, 10 steps) on 16 vCPUs (AMD EPYC).", "PBEsol+U single point with band energies, 3 runs (16 atoms, 196 k-points, spin-polarised): from 12 s (bands at 15 k-points) to 25 s (bands at 89 k-points) on 16 vCPUs (AMD EPYC), summing to 61 s.", "PBEsol+U DFPT permittivity and Born charges with their ground state (16 atoms, 80 k-points, further k-points of its own for the field's response, spin-polarised): 35 s on 16 vCPUs (AMD EPYC).", "phono3py and FourPhonon, phonon Boltzmann transport with three-phonon scattering and randomly sampled four-phonon processes, after a fit of force constants to given forces (8 atoms, 1,331 three-phonon q-points): 8.2 min on 16 vCPUs (AMD EPYC).", "Together these used 14 vCPU-hours."]}}